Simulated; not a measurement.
{"material": "CaAu₅ on AlN(0001)", "family": "contacts to nitride semiconductors", "design": {"semiconductor": "AlN", "face": "(0001)", "contact": "CaAu5"}, "name": "CaAu₅ on AlN(0001)", "semiconductor": "AlN", "semiconductor_face": "(0001)", "contact": "CaAu5", "contact_structure": "relaxed from COD 1510549", "contact_space_group": "F-43m", "spin": "none, so any magnetic order is left out", "terminating_element": null, "segregated_element": null, "method": "Periodic cells of alternating semiconductor and contact, each with two interfaces and its own orientation of the contact, which takes the strain. The learned potential PET-MAD chose each cell's endings and arrangement. Our DFT code then relaxed all but the semiconductor's middle in r²SCAN (PAW, 480 eV). A barrier joins r²SCAN's Fermi level to the bulk's HSE06 band edges through the electrostatic potential in that middle, with spin–orbit coupling in the valence edge. It is the named face's, and the interface energy is the mean of that face's and the opposite one's. The interface energy is against the bulk semiconductor and the strained contact, whose strain energy is the learned potential's, at the chemical potentials given, which are in the middle of any range that is left free, and against the pure element for any added atoms. That with no reservoir has each cell at the potentials that favour it least, of those that the two crystals allow. A relaxation has settled once its forces are under 0.12 eV/Å and the next step promises under 0.03 eV, or once they are under 0.35 eV/Å and two steps have gained under 0.03 eV.", "check_against_measurements": {"summary": "This method failed its comparison with measurements on such contacts. Against published electron barriers of 13 contacts on GaN and AlN, it was 1.16 eV off (root mean square), though studies of n-type and p-type layers differ by more than that among themselves. Within one study, the difference between two contacts was 1.00 eV off, which is worse than the 0.42 eV of predicting none. AlGaN₂, BN, most compounds and interface energies are unchecked. That comparison came before the search was made to favour stoichiometric faces, and a rerun of most of its cases was still worse than predicting none. The calculated gaps of GaN and AlN are 3.15 and 5.61 eV, against a measured 3.43 (Liu et al., MRS Proceedings) and 6.02 (Physical Review B 82, 075208, 2010). So these values are this method's, and aren't known to be a real contact's.", "properties": {}}, "notes": ["with one cell, the barrier is that of the arrangement found, and another search could give a different one", "on this polar face the barrier is rough, as the potential's slope in the semiconductor's middle is followed in a straight line to the face", "every interface is clean and at 0 K; the search lets the outer 3 to 4 Å of each crystal mix, which for a reactive metal can take up most or all of the contact, as that may be only 11 Å thick", "the search is short and can miss the lowest arrangement, and the barriers have no image lowering or band bending", "the k-mesh is shifted to leave out the zone's centre, so states at a band's very edge aren't sampled; a negative barrier means that the Fermi level lies in the band, and its size is rough", "VASP supplied the band edges' small steps from the k-mesh to the true extrema, and the spin–orbit shift", "in choosing the cells, any more or less N than a stoichiometric face has was priced at whichever end of the semiconductor's range of chemical potentials favours it least", "the search could add or remove outer atoms, so the element that meets the contact needn't be the one that usually ends this face"], "electron_barrier_eV": 2.43, "hole_barrier_eV": 3.18, "hse06_band_gap_eV": 5.61, "interface_energy_J_per_m2": 1.12, "interface_energy_with_no_reservoir_J_per_m2": 1.89, "values_are": "means over the cells", "cells_without_a_result": 0, "barrier_standard_error_eV": 0.27, "barrier_standard_error_is": "from the 0.27 eV by which such a contact's cells usually scatter", "chemical_potentials_against_the_elements_eV": {"Al": -1.63, "N": -1.63, "Ca": -1.34, "Au": -0.27}, "cells": [{"contact_face": "(111)", "contact_strains_percent": [-2.4, -2.4], "area_angstrom2": 25.1, "formula": "Al27Au16Ca5N27", "electron_barrier_eV": 2.43, "hole_barrier_eV": 3.18, "interface_energy_J_per_m2": 1.12, "rough_electron_barrier_at_the_opposite_face_eV": 2.67, "k_mesh": [6, 6, 1], "largest_force_eV_per_angstrom": 0.094, "relaxation_settled": true, "thickest_mixed_layer_angstrom": 0.0, "contact_atoms": 21, "contact_atoms_over_3.6_angstrom_from_the_semiconductors": 16, "structure_from_the_learned_potential": {"lattice_angstrom": [[0.0, 5.38, 0.0], [-4.659, -2.69, 0.0], [-1.572, -0.919, 39.613]], "species": ["Au", "Au", "Ca", "Au", "Au", "Au", "Ca", "Ca", "N", "N", "N", "Al", "Al", "Al", "N", "N", "N", "Al", "Al", "Al", "N", "N", "N", "Al", "Al", "Al", "N", "N", "N", "Al", "Al", "Al", "N", "N", "N", "Al", "Al", "Al", "N", "N", "N", "Al", "Al", "Al", "N", "N", "N", "Al", "Al", "Al", "N", "N", "N", "Al", "Al", "Al", "N", "N", "N", "Al", "Al", "Al", "Au", "Au", "Au", "Ca", "Au", "Au", "Au", "Au", "Au", "Ca", "Au", "Au", "Au"], "cartesian_positions_angstrom": [[-3.097, -1.78, -17.465], [-1.539, 0.906, -16.822], [-4.646, 0.911, -16.368], [-2.315, 2.267, -14.416], [-4.642, -1.758, -14.41], [-2.305, -0.421, -14.389], [0.002, 3.584, -12.229], [-3.103, -1.794, -11.892], [-4.622, 2.66, -10.34], [-1.55, 2.735, -10.336], [-3.15, -0.022, -10.337], [-3.077, 1.754, -9.655], [-0.048, 1.783, -9.656], [-1.536, -0.853, -9.656], [-3.097, 1.787, -7.776], [-0.009, 1.788, -7.776], [-1.551, -0.887, -7.776], [-4.653, 2.688, -7.165], [-1.554, 2.695, -7.166], [-3.11, -0.004, -7.166], [-3.108, -0.002, -5.28], [0.002, -0.002, -5.279], [-1.554, 2.691, -5.28], [-0.001, 1.792, -4.674], [-1.553, 4.483, -4.674], [-3.106, 1.792, -4.674], [0.0, 1.793, -2.781], [-1.553, 4.483, -2.781], [-3.106, 1.793, -2.781], [-3.106, 0.0, -2.193], [0.0, 0.0, -2.193], [-1.553, 2.69, -2.193], [-3.106, 0.0, -0.294], [0.0, 0.0, -0.294], [-1.553, 2.69, -0.294], [0.0, 1.793, 0.294], [-1.553, 4.483, 0.294], [-3.106, 1.793, 0.294], [0.0, 1.793, 2.193], [-1.553, 4.483, 2.193], [-3.106, 1.793, 2.193], [-3.106, 0.0, 2.781], [0.0, 0.0, 2.781], [-1.553, 2.69, 2.781], [-3.106, 0.0, 4.688], [0.0, 0.0, 4.696], [-1.553, 2.69, 4.696], [0.004, 1.796, 5.259], [-1.556, 4.486, 5.26], [-3.106, 1.789, 5.259], [-4.651, -0.891, 7.181], [-3.105, 1.786, 7.181], [-1.56, -0.891, 7.181], [-1.552, 2.692, 7.717], [-4.658, -2.688, 7.716], [-3.106, 0.002, 7.756], [-4.659, 2.692, 9.633], [-1.553, 2.691, 9.635], [-3.106, 0.002, 9.741], [-1.53, 4.472, 10.238], [-3.107, 1.821, 10.24], [-0.024, 1.781, 10.242], [-3.114, 2.613, 12.693], [-0.724, 1.372, 12.691], [-0.846, 4.062, 12.692], [-3.117, -0.006, 14.286], [-0.788, 1.329, 15.734], [-0.78, 4.034, 15.739], [-3.127, 2.688, 15.74], [-3.117, -0.009, 17.551], [-1.556, 2.68, 18.088], [-0.008, -0.007, 18.652], [-2.339, -1.35, 20.429], [-2.341, 1.335, 20.433], [-0.006, 2.681, 20.438]]}, "structure_relaxed_in_r2scan": {"lattice_angstrom": [[0.0, 5.38, 0.0], [-4.659, -2.69, 0.0], [-1.554, -0.934, 39.56]], "species": ["Au", "Au", "Ca", "Au", "Au", "Au", "Ca", "Ca", "N", "N", "N", "Al", "Al", "Al", "N", "N", "N", "Al", "Al", "Al", "N", "N", "N", "Al", "Al", "Al", "N", "N", "N", "Al", "Al", "Al", "N", "N", "N", "Al", "Al", "Al", "N", "N", "N", "Al", "Al", "Al", "N", "N", "N", "Al", "Al", "Al", "N", "N", "N", "Al", "Al", "Al", "N", "N", "N", "Al", "Al", "Al", "Au", "Au", "Au", "Ca", "Au", "Au", "Au", "Au", "Au", "Ca", "Au", "Au", "Au"], "cartesian_positions_angstrom": [[-3.099, -1.781, -17.441], [-1.55, 0.894, -16.816], [-4.655, 0.902, -16.331], [-2.323, 2.253, -14.387], [-4.655, -1.761, -14.383], [-2.308, -0.428, -14.374], [-0.002, 3.589, -12.353], [-3.104, -1.789, -11.882], [-4.619, 2.668, -10.301], [-1.551, 2.734, -10.303], [-3.143, -0.022, -10.3], [-3.079, 1.754, -9.658], [-0.046, 1.792, -9.657], [-1.529, -0.855, -9.657], [-3.099, 1.788, -7.757], [-0.007, 1.79, -7.756], [-1.551, -0.889, -7.757], [-4.654, 2.689, -7.172], [-1.553, 2.693, -7.172], [-3.108, -0.003, -7.173], [-3.107, -0.001, -5.271], [0.002, -0.0, -5.27], [-1.553, 2.692, -5.27], [-0.0, 1.793, -4.682], [-1.552, 4.484, -4.682], [-3.105, 1.793, -4.682], [0.0, 1.793, -2.781], [-1.553, 4.483, -2.781], [-3.106, 1.793, -2.781], [-3.106, 0.0, -2.193], [0.0, 0.0, -2.193], [-1.553, 2.69, -2.193], [-3.106, 0.0, -0.294], [0.0, 0.0, -0.294], [-1.553, 2.69, -0.294], [0.0, 1.793, 0.294], [-1.553, 4.483, 0.294], [-3.106, 1.793, 0.294], [0.0, 1.793, 2.193], [-1.553, 4.483, 2.193], [-3.106, 1.793, 2.193], [-3.106, 0.0, 2.781], [0.0, 0.0, 2.781], [-1.553, 2.69, 2.781], [-3.109, 0.002, 4.678], [-0.003, 0.002, 4.687], [-1.556, 2.692, 4.687], [0.001, 1.798, 5.269], [-1.561, 4.488, 5.268], [-3.11, 1.79, 5.269], [-4.657, -0.887, 7.171], [-3.114, 1.786, 7.172], [-1.567, -0.888, 7.17], [-1.561, 2.694, 7.745], [-4.666, -2.685, 7.746], [-3.112, 0.003, 7.792], [-4.667, 2.697, 9.632], [-1.563, 2.695, 9.631], [-3.11, 0.002, 9.738], [-1.532, 4.472, 10.29], [-3.117, 1.824, 10.271], [-0.033, 1.788, 10.271], [-3.062, 2.596, 12.693], [-0.678, 1.349, 12.695], [-0.806, 4.044, 12.694], [-3.082, -0.018, 14.256], [-0.758, 1.321, 15.723], [-0.749, 4.018, 15.723], [-3.092, 2.681, 15.725], [-3.093, -0.021, 17.538], [-1.545, 2.654, 18.069], [0.007, -0.029, 18.636], [-2.322, -1.368, 20.406], [-2.328, 1.313, 20.401], [0.007, 2.664, 20.412]]}}], "notes_on_the_results": {"notes": ["the search could add or remove atoms at the chemical potentials given, as if from a reservoir, and the interface energy includes what that gained; had the two crystals been their only source, with pure elements left over, the same cells would give 1.89 J/m², or less if those elements reacted in turn"]}, "run_times": ["structure search with the learned potential PET-MAD (75 atoms): 577 s on 16 vCPUs (AMD EPYC).", "r²SCAN relaxation in our DFT code (75 atoms): 127 s on 16 vCPUs (AMD EPYC).", "r²SCAN single point in our DFT code (75 atoms): 149 s on 16 vCPUs (AMD EPYC)."]}